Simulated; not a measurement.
{"formula": "CsK2TcBr8", "space_group": "P2/m", "property": "band gap", "method": {"name": "HSE06, without phonons or spin–orbit coupling", "program": "dft", "known_error": "In our one test on a magnet of a 4d or 5d metal HSE06's gap was about 2 eV wider than the measured one, and in 44 magnetic insulators of 3d metals it missed by 0.7 eV on average."}, "notes": ["Whether the gap is direct is judged in the zone of the magnetic cell, which is twice as large as the crystal's primitive cell and folds its bands.", "The remaining notes are on the crystal's structure and ground state.", "r²SCAN+rVV10 can choose the wrong magnetic order, or give one to a crystal that really has none."], "values": {"band_gap_eV": 0.77, "gap_type": "direct", "least_direct_gap_eV": 0.77}, "structure": {"cell": {"a": 5.999, "b": 7.109, "c": 9.4, "beta": 107.95}, "sites": [["Cs", "1a", 0, 0, 0], ["K", "2n", 0.3358, 0.5, 0.684], ["Tc", "1c", 0, 0, 0.5], ["Br", "2m", 0.3543, 0, 0.7313], ["Br", "2n", 0.2477, 0.5, 0.0039], ["Br", "4o", 0.1729, 0.2493, 0.3755]], "relaxed_in": "r²SCAN+rVV10", "starting_structure": "a calculated one from the Alexandria database"}, "ground_state": {"method": "r²SCAN+rVV10", "program": "dft", "energy_above_hull_meV_per_atom": 44, "band_gap_eV": 0.21, "magnetic_order": "antiferromagnetic"}, "run_times": {"this_property": ["HSE06 single point with band energies, 2 runs (24 atoms, 12 k-points, spin-polarised): 64 s (bands at 5 k-points) and 68 s (bands at 7 k-points) on 32 vCPUs (Intel Xeon).", "PBEsol+U single point (24 atoms, 6 k-points, spin-polarised): 23 s on 4 vCPUs (Intel Xeon).", "HSE06 single point (24 atoms, 12 k-points, spin-polarised): 34 s on 32 vCPUs (Intel Xeon).", "Together these used 90 vCPU-minutes."]}}